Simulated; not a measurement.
{"formula": "Ca6Pd2Bi", "space_group": "Immm", "property": "barrier to an atom's migration", "of": {"atom": "Ca", "mechanism": "vacancy", "path": "the easiest that leads in all three directions"}, "method": {"name": "r²SCAN in a supercell, on paths from nudged elastic bands in the learned potential PET-MAD", "program": "The DFT code, with UPET 0.3.1 and ASE 3.30 for the paths", "known_error": "For vacancies in eight pure metals in our tests, plain r²SCAN missed measured barriers by 0.12 eV on average."}, "notes": ["The barrier is the least energy, above the lowest form of one isolated vacancy, at which the hops that were found join into one network in three directions. The energy to make the vacancy, its binding to other defects, and zero-point motion are left out.", "The supercell has 72 atoms and repeats every 14.1 Å, with the crystal's lattice held. The vacancy is neutral, since the crystal is a metal.", "The potential's own figures come from structures that the learned potential PET-MAD relaxed and DFT didn't. The potential was trained on r²SCAN.", "The limiting hop is that of DFT's path, and needn't be the one that sets the potential's own barrier.", "An element's sites are numbered in the order in which the structure lists them.", "The search follows a limited number of forms and hops, and can miss a lower path.", "Fixed settings of the search for hops, unless a run says otherwise: BFGS relaxes the defect's forms to 0.015 eV/Å or for 150 steps, whichever comes first. Each hop is first relaxed halfway along, in up to 5 of the roomiest ways past the atoms in between. Only hops that may bear on a barrier, and a few more, get a band, by one of those ways. Another way gets one only if its middle lies below that band's top, so a lower way can be missed. A band starts with 5 to 9 images between its ends, and has springs of 1 eV/Å² and the improved tangent. FIRE moves it to 0.3 eV/Å or for 25 steps, and then, with its top image climbing and looser limits for the others, to 0.04 eV/Å or for 80 steps. A band that passes a resting place is split there. A top image that hasn't settled is then moved on its own, by BFGS. A hop is given up if its ends relax to other places, if over 0.12 eV/Å is left on its top image, or if an atom jumps over 2.2 Å between images. In a larger cell BFGS relaxes each form and saddle to 0.01 eV/Å or for 110 steps, with a saddle kept from moving along its unstable mode, or along its band if none is found. It counts as lost there if its fastest atom's distance to one of its 4 nearest neighbours changes by over 0.3 Å. Any band still running 120 minutes into the search is stopped, and so is any relaxation at 180 minutes.", "Fixed settings of the denser bands in PET-MAD: up to 12 hops that still have no saddle, and may decide the easiest path or the barrier that was asked for, get such bands from two starts, and keep the lower. Those have 7 to 35 images between their ends, whatever number the run has set, and springs of 5 eV/Å². FIRE moves them whole for up to 250 steps, and only then do their top images climb, by BFGS. They are given up 220 minutes into the search, and in this potential the search's other two limits on time are 180 minutes longer than usual.", "Fixed settings of DFT's correction of a hop: it takes up to 10 quasi-Newton steps, which start from the potential's force constants and move no atom over 0.2 Å. They end once the next is predicted to change the energy by under 0.02 eV, or 0.06 after the last that is allowed, and that change is added. A saddle whose first forces reach 0.15 eV/Å (rms) is also tested by a step off it, if any step is left.", "The values leave out spin–orbit coupling."], "caution": "Some of these results are doubtful; see the notes after them.", "values": {"barrier_in_all_three_directions_eV": 0.68, "hops_calculated_in_DFT": [{"between": "Ca1 and Ca2", "length_Å": 3.59, "saddle_above_the_lowest_form_eV": 0.6}, {"between": "Ca2 and Ca2", "length_Å": 3.61, "direction": "along c", "saddle_above_the_lowest_form_eV": 0.64}, {"between": "Ca1 and Ca3", "length_Å": 3.78, "saddle_above_the_lowest_form_eV": 0.65}, {"between": "Ca1 and Ca3", "length_Å": 3.7, "saddle_above_the_lowest_form_eV": 0.68}, {"between": "Ca1 and Ca2", "length_Å": 3.82, "saddle_above_the_lowest_form_eV": 0.85}], "neighbours_of_the_moving_atom": {"at_the_limiting_saddle": "1 Pd at 2.88 Å, 1 Bi at 3.36 Å and 5 Ca at 3.53 to 4.12 Å", "nearest_other_atom_there": "Pd at 3.77 Å", "nearest_Pd_there_had_they_not_moved": "2.59 Å", "nearest_Pd_when_it_is_on_its_lattice_site": "3 at 3.07 to 3.31 Å"}, "by_the_learned_potential_alone": {"barrier_in_all_three_directions_without_size_correction_eV": 0.66, "energies_along_the_limiting_hop_without_size_correction_eV": [0.0, 0.16, 0.45, 0.6, 0.53, 0.43, 0.36], "limiting_hop_bows_by_Å": 0.1}}, "structure": {"cell": {"a": 9.684, "b": 10.24, "c": 10.776}, "sites": [["Ca", "8l", 0, 0.2914, 0.2351], ["Ca", "8m", 0.1911, 0, 0.1676], ["Ca", "8n", 0.288, 0.3212, 0], ["Pd", "4g", 0, 0.1479, 0], ["Pd", "4i", 0, 0, 0.3731], ["Bi", "2b", 0, 0.5, 0.5], ["Bi", "2d", 0.5, 0, 0.5]], "relaxed_in": "r²SCAN", "starting_structure": "a calculated one from the Alexandria database"}, "ground_state": {"method": "r²SCAN", "program": "dft", "energy_above_hull_meV_per_atom": 59, "magnetic_order": "none"}, "notes_on_the_results": {"notes": ["As the potential relaxes it in this supercell, without DFT, the vacancy is lowest at Ca1. It is 0.36 eV higher at Ca2 and 0.36 eV higher at Ca3.", "For the vacancy, DFT's energy is that of a structure which the potential relaxed and DFT didn't, since DFT's forces on it were already small. Only hops between Ca's own sites were tried, though in an alloy a path through another element's may be lower.", "The barrier isn't corrected for the strain between the defect and its periodic copies, which is often worth 0.1 eV. The potential's correction, from a cell of 288 atoms (20.5 Å), wasn't applied, since not every form and saddle could be followed into that cell.", "On the potential's vacancy and saddle, r²SCAN found forces of 0.04 eV/Å (rms). Relaxing the saddle in r²SCAN moved atoms by up to 0.08 Å. That took 1 step for the saddle.", "Of 15 candidate hops, the potential has a finished band for 8. With no correction for the cell's size, it has the limiting hop's top at 0.60 eV. The lowest hops that this calculation left to the potential are one from Ca3 to Ca3, of 3.66 Å along b, with its top at 0.76 eV; one from Ca2 to Ca2, of 3.70 Å along a, at 0.86 eV; one from Ca1 to Ca1, of 4.27 Å along b, at 1.10 eV. Those with no finished band include one from Ca2 to Ca3, of 3.87 Å, whose roughly relaxed middle lies at 1.34 eV.", "The easiest path takes 0.68 eV, by a calculation that rests partly on structures which only the potential relaxed.", "In the supercell the potential has 0.63 eV for the saddle that limits its own easiest path, and on the same structures, with no atom moved, a second potential, PET-OMat, has 0.63 eV."]}, "run_times": {"this_property": ["The learned potential PET-MAD, relaxations and nudged elastic bands for a vacancy's hops, then single points of the smaller cell in PET-OMat (71 atoms, at least 8 paths, minima and saddles relaxed again with 287 atoms): 9.5 min on 16 vCPUs (Intel Xeon).", "The learned potential PET-MAD, finite-difference Hessian to precondition DFT's steps, 6 runs (71 atoms): 41 to 68 s each on 4 vCPUs, summing to 5.6 min.", "r²SCAN single point, 11 runs (71 atoms, 3×3×3 k-mesh): 96 s to 5.2 min each on 16 vCPUs, summing to 28 min.", "Together these used 10 vCPU-hours."]}}